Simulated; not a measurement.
{"formula": "Sb3SeCl7", "space_group": "Cm", "property": "relaxed structure and formation energy", "method": {"name": "r²SCAN+rVV10", "program": "dft", "known_error": "On crystals of molecules or chains in our tests, it missed measured formation enthalpies by 0.07 eV per atom and volumes by 3% on average. Its competing phases and elements may have used any of our builds. Put on one zero, their energies agreed within 0.13 meV per atom in nine of ten, but about one magnetic run in fifty ended in another state."}, "notes": ["The values with spin–orbit coupling rest on a further run, with no atom moved. All the others leave it out.", "The hull is built from a list of measured and predicted phases of these elements, in the same method. Most of those were relaxed by a learned potential and then loosely by DFT, which in a few left the potential's cell as it was.", "A label such as Sb1 counts that element's sites, in the structure's order.", "The formation energy is relative to rhombohedral Sb, trigonal Se and Cl₂ molecules.", "Our list of phases has no other structure of this formula, so none was compared.", "The gap of a halide in r²SCAN+rVV10 is typically 25 to 35% too narrow, by our tests."], "values": {"formation_energy_eV_per_atom": -0.918, "energy_above_hull_meV_per_atom": 61, "cohesive_energy_eV_per_atom": 2.76, "band_gap_eV": 2.49, "gap_is_direct": false, "least_direct_gap_eV": 2.71, "density_g_per_cm3": 3.37, "volume_Å3_per_atom": 31.04, "magnetic_order": "none", "formation_energy_with_spin_orbit_eV_per_atom": -0.909, "band_gap_with_spin_orbit_eV": 2.41, "least_direct_gap_with_spin_orbit_eV": 2.62, "dimensions_of_bonding": 1, "is_polar": true, "nearest_neighbours_Å": {"Sb–Cl": 2.4, "Sb–Se": 2.64}, "neighbours": {"Sb1": "5 Cl (2 at 2.42, 2 at 3.10 and 1 at 3.23 Å) and 1 Se at 2.64 Å [SbCl₂Se trigonal pyramid]", "Sb2": "4 Cl (1 at 2.40, 2 at 2.67 and 1 at 2.82 Å) and 1 Se at 2.77 Å [SbCl₄Se square pyramid; 1 more Cl at 3.33 Å]", "Se": "3 Sb (1 at 2.64 and 2 at 2.77 Å)", "Cl1 and Cl2": "2 Sb at 2.67 Å (93 to 96° apart)", "Cl3": "3 Sb (2 at 2.82 and 1 at 3.23 Å, the nearest two 89° apart)", "Cl4": "2 Sb at 2.40 and 3.10 Å (94° apart)", "Cl5": "1 Sb at 2.42 Å"}, "shortest_distances_of_other_pairs_Å": {"Sb–Sb": 3.88}, "lowest_mixture_of_other_formulas": [{"formula": "SbCl3", "space_group": "Pnma", "share_of_atoms": 0.727, "formation_energy_eV_per_atom": -1.099, "structure_is_from": "the Materials Project"}, {"formula": "SbSeCl", "space_group": "Pnma", "share_of_atoms": 0.273, "formation_energy_eV_per_atom": -0.659, "structure_is_by_analogy": true}], "energy_above_that_mixture_meV_per_atom": 61}, "structure": {"cell": {"a": 11.777, "b": 7.853, "c": 9.4, "beta": 128.23}, "sites": [["Sb", "2a", 0, 0, 0], ["Sb", "4b", 0.2496, 0.2473, 0.4786], ["Se", "2a", 0.0357, 0, 0.3062], ["Cl", "2a", 0.448, 0, 0.6231], ["Cl", "2a", 0.556, 0, 0.3222], ["Cl", "2a", 0.9663, 0, 0.6316], ["Cl", "4b", 0.2517, 0.2589, 0.2255], ["Cl", "4b", 0.3233, 0.2744, 0.8812]], "relaxed_in": "r²SCAN+rVV10", "before_relaxation": {"source": "a calculated one from the Alexandria database", "space_group": "Cm", "cell": {"a": 13.393, "b": 8.033, "c": 10.102, "beta": 131.33}, "sites": [["Sb", "2a", 0, 0, 0], ["Sb", "4b", 0.2422, 0.2465, 0.4727], ["Se", "2a", 0.0402, 0, 0.2975], ["Cl", "2a", 0.4227, 0, 0.6137], ["Cl", "2a", 0.5664, 0, 0.3325], ["Cl", "2a", 0.9368, 0, 0.6321], ["Cl", "4b", 0.2361, 0.2617, 0.2287], ["Cl", "4b", 0.3364, 0.2784, 0.8741]]}}, "notes_on_the_results": {"notes": ["DFT reaches this structure both by itself and after a learned potential has taken the relaxation's first steps. No distortion of lower symmetry was looked for, except any that an order of spins or orbitals brings, so the crystal may be unstable against one.", "Through its 1 Se and 5 Cl, Sb1 shares edges with 2 Sb, and corners with 2 Sb (Sb–Cl–Sb 91°). Through its 1 Se and 4 Cl, Sb2 shares edges with 3 Sb, and a corner with 1 Sb (Sb–Cl–Sb 91°).", "The strongest bonds, judged by their lengths, form chains, and the shortest contact between those is Sb–Cl at 3.23 Å.", "No moments survive from a start with parallel spins.", "The band gap is indirect, from the zone-boundary point k = (0.5, 0.5, −0.5) to the zone-boundary point k = (1, 0, −0.5). The least direct gap lies at the zone-boundary point k = (0.5, 0.5, −0.5). Here k is in the reciprocal axes of the conventional cell."]}, "run_times": {"relaxation_and_ground_state": ["The learned potential PET-MAD, first guess at the structure, which DFT may not use (11 atoms): 10 s on 4 vCPUs (Intel Xeon).", "r²SCAN+rVV10 single point, 3 runs (11 atoms): from 19 s (24 k-points) to 36 s (36 k-points, spin-polarised) on 4 vCPUs (Intel Xeon), summing to 88 s.", "r²SCAN+rVV10 relaxation, 4 runs (11 atoms): from 13 s (18 k-points, 8 steps) to 28 s (36 k-points, 13 steps) on 16 vCPUs (Intel Xeon), summing to 80 s.", "r²SCAN+rVV10 single point with band energies, 2 runs (11 atoms, 36 k-points): 13 s (bands at 44 k-points) and 16 s (bands at 77 k-points) on 16 vCPUs (Intel Xeon).", "r²SCAN+rVV10 single point with band energies (11 atoms, 36 k-points, bands at 15 k-points): 22 s on 4 vCPUs (Intel Xeon).", "r²SCAN+rVV10+SOC single point with band energies (11 atoms, 24 k-points, bands at 11 k-points): 15 s on 16 vCPUs (Intel Xeon).", "Together these used 41 vCPU-minutes."]}}